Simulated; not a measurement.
{"material": "HfSi₂ on CdZnTe₂(001)", "family": "semiconductors under one contact", "design": {"semiconductor": "CdZnTe2", "face": "(001)", "contact": "HfSi2"}, "name": "HfSi₂ on CdZnTe₂(001)", "semiconductor": "CdZnTe2", "semiconductor_face": "(001)", "contact": "HfSi2", "contact_structure": "C49", "contact_space_group": "Cmcm", "spin": "none, so any magnetic order is left out", "terminating_element": null, "segregated_element": null, "method": "Periodic cells of alternating semiconductor and contact, each with two interfaces and its own orientation of the contact, which takes the strain. The learned potential PET-MAD chose each cell's endings and arrangement. Our DFT code then relaxed all but the semiconductor's middle in r²SCAN (PAW, 480 eV). A barrier joins r²SCAN's Fermi level to the bulk's HSE06 band edges through the electrostatic potential in that middle, with spin–orbit coupling in the valence edge. It and the interface energy are means of the cell's two interfaces. The interface energy is against the bulk semiconductor and the strained contact, whose strain energy is the learned potential's, at the chemical potentials given, which are in the middle of any range that is left free, and against the pure element for any added atoms. That with no reservoir has each cell at the potentials that favour it least, of those that the two crystals allow with the difference between the two mixed elements held as given. A relaxation has settled once its forces are under 0.12 eV/Å and the next step promises under 0.03 eV, or once they are under 0.35 eV/Å and two steps have gained under 0.03 eV.", "check_against_measurements": {"summary": "The calculated electron barriers were compared with 84 published values, for cleanly laid metals and a few silicides on 16 semiconductors, and their difference between two semiconductors under one contact was 0.42 eV off (root mean square), or 0.38 eV without two partly finished cases. Diamond, SiC, GaN and ZnO were then set aside, as their barriers had been 0.6 to 1.2 eV off in separate checks of changing the contact, and on the other eleven it was 0.30 eV off, against 0.58 eV for predicting none, with barriers that were 0.16 eV too low on average, and nearly 0.4 eV on ZnS, ZnTe and CdTe. The difference between two contacts on one III–V crystal was worse than predicting none, and so was that between two nitrides or other such compounds on Si or Ge. On Ge, counting a later comparison, six of the seven contacts that were calculated under 0.35 eV measure 0.49 to 0.60. The ordered alloys, InAs, GaSb, AlSb, AlP, BP, BAs, BeTe, CdSe, the polar faces of CdS, compound contacts on any of these but Si and Ge, hole barriers, interface energies and the effect of changing the face are unchecked.", "properties": {"electron barrier": {"bar": "missed, with an error in a change of 0.42 eV, against a bar of 0.40 and 1.50 for predicting no change, once two partly finished cases are counted", "least_change_taken_as_resolved": "0.45 eV"}}, "failed": {"a barrier's change between two contacts on one III–V crystal": "an error in a change of 0.22 eV, against a bar of 0.40 and 0.17 for predicting no change", "a barrier's change between two nitrides or other such compounds on Si or Ge": "an error in a change of 0.36 eV, against a bar of 0.40 and 0.26 for predicting no change"}}, "notes": ["every interface is clean and at 0 K; the search lets the outer 3 to 4 Å of each crystal mix, which for a reactive metal can take up most or all of the contact, as that may be only 11 Å thick", "the search is short and can miss the lowest arrangement, and the barriers have no image lowering or band bending", "the k-mesh is shifted to leave out the zone's centre, so states at a band's very edge aren't sampled; a negative barrier means that the Fermi level lies in the band, and its size is rough", "VASP supplied the band edges' small steps from the k-mesh to the true extrema, and the spin–orbit shift", "the two mixed elements' chemical potentials differ as the energies of formation of CdTe and ZnTe do, or as nearly as the contact allows", "CdZnTe₂ is an ordered crystal, which stands for the alloy with equal parts", "a parent compound's calculated gap is 0.2 to 0.4 eV too narrow, so this crystal's is probably narrower than the real alloy's"], "caution": "Some of these results are doubtful; see the notes after them.", "electron_barrier_eV": 0.69, "hole_barrier_eV": 0.79, "hse06_band_gap_eV": 1.48, "interface_energy_J_per_m2": 0.63, "interface_energy_with_no_reservoir_J_per_m2": 1.5, "values_are": "means over the cells", "cells_without_a_result": 0, "barrier_standard_error_eV": 0.19, "barrier_standard_error_is": "from the difference between a cell's two interfaces", "chemical_potentials_against_the_elements_eV": {"Cd": -0.56, "Zn": -0.56, "Te": -0.56, "Hf": -0.84, "Si": -0.42}, "cells": [{"contact_face": "(010)", "contact_strains_percent": [-3.0, -3.4], "area_angstrom2": 99.8, "formula": "Cd20Hf40Si64Te47Zn20", "electron_barrier_eV": 0.86, "hole_barrier_eV": 0.62, "interface_energy_J_per_m2": 0.56, "rough_electron_barriers_at_the_semiconductors_upper_and_lower_faces_from_the_field_in_its_middle_eV": [1.12, 0.6], "k_mesh": [4, 4, 1], "largest_force_eV_per_angstrom": 0.094, "relaxation_settled": true, "thickest_mixed_layer_angstrom": 0.0, "contact_atoms": 104, "contact_atoms_over_3.6_angstrom_from_the_semiconductors": 81, "structure_from_the_learned_potential": {"lattice_angstrom": [[4.468, 8.936, 0.0], [-8.936, 4.468, 0.0], [3.631, -1.36, 44.54]], "species": ["Si", "Si", "Si", "Si", "Si", "Si", "Si", "Si", "Si", "Si", "Si", "Si", "Si", "Si", "Si", "Si", "Hf", "Hf", "Hf", "Hf", "Hf", "Hf", "Hf", "Hf", "Te", "Te", "Te", "Te", "Te", "Te", "Cd", "Cd", "Cd", "Cd", "Cd", "Te", "Te", "Te", "Te", "Te", "Zn", "Zn", "Zn", "Zn", "Zn", "Te", "Te", "Te", "Te", "Te", "Cd", "Cd", "Cd", "Cd", "Cd", "Te", "Te", "Te", "Te", "Te", "Zn", "Zn", "Zn", "Zn", "Zn", "Te", "Te", "Te", "Te", "Te", "Cd", "Cd", "Cd", "Cd", "Cd", "Te", "Te", "Te", "Te", "Te", "Zn", "Zn", "Zn", "Zn", "Zn", "Te", "Te", "Te", "Te", "Te", "Cd", "Cd", "Cd", "Cd", "Cd", "Te", "Te", "Te", "Te", "Te", "Zn", "Zn", "Zn", "Zn", "Te", "Te", "Te", "Zn", "Te", "Te", "Te", "Si", "Hf", "Hf", "Hf", "Hf", "Hf", "Hf", "Hf", "Hf", "Si", "Si", "Si", "Si", "Si", "Si", "Si", "Si", "Si", "Si", "Si", "Si", "Si", "Si", "Si", "Hf", "Hf", "Hf", "Hf", "Hf", "Hf", "Hf", "Hf", "Si", "Si", "Si", "Si", "Si", "Si", "Si", "Si", "Si", "Si", "Si", "Si", "Si", "Si", "Si", "Si", "Hf", "Hf", "Hf", "Hf", "Hf", "Hf", "Hf", "Hf", "Si", "Si", "Si", "Si", "Si", "Si", "Si", "Si", "Si", "Si", "Si", "Si", "Si", "Si", "Si", "Si", "Hf", "Hf", "Hf", "Hf", "Hf", "Hf", "Hf", "Hf"], "cartesian_positions_angstrom": [[-2.546, 7.342, -16.524], [-0.313, 6.237, -16.509], [-1.422, 9.573, -16.489], [0.784, 2.884, -16.493], [-5.91, 6.233, -16.496], [-3.672, 5.122, -16.497], [1.914, 5.111, -16.484], [-7.027, 3.986, -16.482], [-1.437, 4.011, -16.486], [0.806, 8.466, -16.483], [-4.783, 2.884, -16.48], [-4.784, 8.451, -16.473], [3.037, 7.34, -16.469], [-2.544, 1.774, -16.478], [-3.662, 10.672, -16.46], [-0.321, 0.646, -16.456], [-1.992, 5.728, -14.456], [-5.344, 4.589, -14.438], [-6.495, 7.886, -14.432], [1.319, 6.789, -14.424], [0.254, 10.132, -14.429], [-3.037, 8.904, -14.399], [-0.876, 2.358, -14.386], [-4.229, 12.357, -14.38], [-1.961, 11.215, -12.999], [-5.328, 10.018, -12.947], [-3.135, 3.568, -12.906], [0.2, 4.648, -12.872], [-7.506, 5.69, -12.873], [2.384, 8.99, -12.796], [-1.11, 7.719, -12.288], [-4.031, 6.83, -12.281], [2.277, 6.599, -10.45], [-2.43, 9.553, -10.539], [-2.218, 2.196, -10.371], [-4.505, 6.726, -9.459], [-0.24, 6.739, -9.428], [0.291, 2.282, -9.391], [-0.213, 11.109, -9.226], [-4.293, 11.208, -9.132], [-4.478, 4.555, -7.908], [-4.484, 8.845, -7.845], [0.027, 0.203, -7.786], [-0.019, 4.423, -7.868], [0.009, 8.885, -7.802], [-6.702, 4.468, -6.376], [2.234, 4.468, -6.376], [2.234, 8.936, -6.376], [-2.234, 4.468, -6.376], [-2.234, 8.936, -6.376], [-2.234, 11.169, -4.653], [-6.702, 6.702, -4.653], [2.234, 6.702, -4.653], [-2.234, 2.234, -4.653], [-2.234, 6.702, -4.653], [0.0, 11.169, -2.929], [-4.468, 6.702, -2.929], [-4.468, 11.169, -2.929], [0.0, 2.234, -2.929], [0.0, 6.702, -2.929], [-4.468, 4.468, -1.464], [-4.468, 8.936, -1.464], [0.0, 0.0, -1.464], [0.0, 4.468, -1.464], [0.0, 8.936, -1.464], [-6.702, 4.468, 0.0], [2.234, 4.468, 0.0], [2.234, 8.936, 0.0], [-2.234, 4.468, 0.0], [-2.234, 8.936, 0.0], [-2.234, 11.169, 1.724], [-6.702, 6.702, 1.724], [2.234, 6.702, 1.724], [-2.234, 2.234, 1.724], [-2.234, 6.702, 1.724], [0.0, 11.169, 3.447], [-4.468, 6.702, 3.447], [-4.468, 11.169, 3.447], [0.0, 2.234, 3.447], [0.0, 6.702, 3.447], [-4.468, 4.468, 4.912], [-4.468, 8.936, 4.912], [0.0, 0.0, 4.912], [0.0, 4.468, 4.912], [0.0, 8.936, 4.912], [-6.702, 4.468, 6.376], [2.234, 4.468, 6.376], [2.234, 8.936, 6.376], [-2.234, 4.468, 6.376], [-2.234, 8.936, 6.376], [-2.094, 11.163, 8.19], [-6.953, 6.713, 8.086], [2.189, 6.696, 8.159], [-2.206, 2.244, 8.132], [-2.132, 6.696, 8.012], [-4.499, 6.428, 9.573], [-0.058, 7.059, 9.772], [0.111, 10.916, 9.899], [-0.062, 2.3, 9.972], [-4.412, 11.043, 10.063], [-0.349, 4.736, 10.8], [-4.539, 8.614, 10.867], [-4.205, 4.26, 11.038], [-3.971, 12.187, 12.598], [-2.276, 4.764, 12.801], [1.123, 5.821, 12.99], [-5.928, 3.745, 12.998], [2.614, 7.862, 13.082], [-1.659, 8.791, 13.367], [-5.044, 7.823, 13.406], [0.494, 2.093, 13.744], [1.584, 9.965, 13.922], [-2.836, 6.596, 15.117], [0.476, 7.7, 15.229], [-1.734, 3.129, 15.232], [-0.624, 10.914, 15.259], [-6.216, 5.525, 15.307], [3.861, 8.898, 15.317], [1.721, 4.219, 15.338], [-3.877, 9.761, 15.332], [2.802, 6.556, 15.76], [-3.974, 4.318, 15.838], [-0.583, 5.378, 15.938], [-2.863, 12.152, 15.931], [1.625, 9.885, 16.271], [-1.737, 8.707, 16.305], [-4.995, 7.628, 16.353], [1.127, 6.023, 17.426], [-2.314, 4.884, 17.445], [-0.98, 1.605, 17.437], [-5.606, 3.741, 17.461], [-6.909, 7.035, 17.483], [-4.531, 11.533, 17.474], [-0.046, 9.325, 17.772], [-3.373, 8.21, 17.928], [-3.358, 2.65, 18.431], [2.236, 8.241, 18.433], [-0.06, 3.827, 18.444], [-7.847, 4.804, 18.449], [-5.657, 9.323, 18.458], [-1.126, 7.045, 18.467], [-2.281, 10.49, 18.465], [-4.536, 5.951, 18.466], [-2.831, 12.12, 20.593], [-1.707, 8.774, 20.579], [1.652, 9.903, 20.566], [2.756, 6.547, 20.58], [-5.083, 7.649, 20.578], [-3.947, 4.303, 20.587], [-0.596, 5.431, 20.598], [0.519, 2.079, 20.56], [-0.586, 11.012, 20.578], [0.537, 7.665, 20.578], [3.879, 8.778, 20.579], [-3.956, 9.887, 20.586], [-2.838, 6.536, 20.588], [-1.706, 3.2, 20.575], [1.624, 4.311, 20.581], [-6.197, 5.413, 20.583], [-5.62, 3.743, 22.721], [-0.033, 9.334, 22.705], [-1.151, 1.519, 22.713], [-4.506, 11.564, 22.723], [-3.389, 8.215, 22.703], [-2.272, 4.865, 22.724], [1.083, 5.988, 22.723], [-6.744, 7.098, 22.715], [-2.269, 10.445, 23.542], [-1.155, 7.105, 23.543], [2.199, 8.224, 23.544], [-5.621, 9.33, 23.547], [-4.508, 5.984, 23.539], [-3.386, 2.629, 23.546], [-0.037, 3.752, 23.547], [-7.856, 4.864, 23.538], [-0.596, 11.007, 25.102], [0.522, 7.665, 25.101], [3.877, 8.784, 25.105], [-3.94, 9.895, 25.105], [-2.834, 6.547, 25.1], [-1.716, 3.193, 25.106], [1.637, 4.315, 25.109], [-6.183, 5.427, 25.098], [-1.708, 8.777, 25.917], [-0.603, 5.432, 25.896], [2.764, 6.551, 25.894], [-5.064, 7.66, 25.898], [-3.955, 4.307, 25.908], [1.636, 9.895, 25.914], [0.522, 2.079, 25.904], [-2.821, 12.13, 25.916]]}, "structure_relaxed_in_r2scan": {"lattice_angstrom": [[4.468, 8.936, 0.0], [-8.936, 4.468, 0.0], [3.616, -1.367, 44.593]], "species": ["Si", "Si", "Si", "Si", "Si", "Si", "Si", "Si", "Si", "Si", "Si", "Si", "Si", "Si", "Si", "Si", "Hf", "Hf", "Hf", "Hf", "Hf", "Hf", "Hf", "Hf", "Te", "Te", "Te", "Te", "Te", "Te", "Cd", "Cd", "Cd", "Cd", "Cd", "Te", "Te", "Te", "Te", "Te", "Zn", "Zn", "Zn", "Zn", "Zn", "Te", "Te", "Te", "Te", "Te", "Cd", "Cd", "Cd", "Cd", "Cd", "Te", "Te", "Te", "Te", "Te", "Zn", "Zn", "Zn", "Zn", "Zn", "Te", "Te", "Te", "Te", "Te", "Cd", "Cd", "Cd", "Cd", "Cd", "Te", "Te", "Te", "Te", "Te", "Zn", "Zn", "Zn", "Zn", "Zn", "Te", "Te", "Te", "Te", "Te", "Cd", "Cd", "Cd", "Cd", "Cd", "Te", "Te", "Te", "Te", "Te", "Zn", "Zn", "Zn", "Zn", "Te", "Te", "Te", "Zn", "Te", "Te", "Te", "Si", "Hf", "Hf", "Hf", "Hf", "Hf", "Hf", "Hf", "Hf", "Si", "Si", "Si", "Si", "Si", "Si", "Si", "Si", "Si", "Si", "Si", "Si", "Si", "Si", "Si", "Hf", "Hf", "Hf", "Hf", "Hf", "Hf", "Hf", "Hf", "Si", "Si", "Si", "Si", "Si", "Si", "Si", "Si", "Si", "Si", "Si", "Si", "Si", "Si", "Si", "Si", "Hf", "Hf", "Hf", "Hf", "Hf", "Hf", "Hf", "Hf", "Si", "Si", "Si", "Si", "Si", "Si", "Si", "Si", "Si", "Si", "Si", "Si", "Si", "Si", "Si", "Si", "Hf", "Hf", "Hf", "Hf", "Hf", "Hf", "Hf", "Hf"], "cartesian_positions_angstrom": [[-2.535, 7.35, -16.514], [-0.298, 6.24, -16.513], [-1.408, 9.574, -16.489], [0.791, 2.887, -16.499], [-5.898, 6.241, -16.502], [-3.666, 5.128, -16.505], [1.925, 5.112, -16.495], [-7.016, 3.988, -16.486], [-1.43, 4.012, -16.496], [0.818, 8.471, -16.485], [-4.767, 2.891, -16.498], [-4.764, 8.453, -16.473], [3.055, 7.341, -16.476], [-2.532, 1.774, -16.488], [-3.649, 10.677, -16.47], [-0.31, 0.643, -16.457], [-1.976, 5.719, -14.456], [-5.334, 4.585, -14.445], [-6.496, 7.895, -14.429], [1.346, 6.788, -14.433], [0.279, 10.155, -14.429], [-3.025, 8.912, -14.373], [-0.869, 2.37, -14.378], [-4.211, 12.353, -14.363], [-1.929, 11.239, -12.98], [-5.315, 10.005, -12.913], [-3.12, 3.587, -12.88], [0.203, 4.658, -12.866], [-7.489, 5.696, -12.855], [2.38, 8.991, -12.754], [-1.049, 7.754, -12.348], [-3.988, 6.864, -12.258], [2.3, 6.611, -10.396], [-2.557, 9.415, -10.597], [-2.239, 2.195, -10.324], [-4.575, 6.71, -9.457], [-0.239, 6.74, -9.443], [0.29, 2.29, -9.392], [-0.261, 11.09, -9.259], [-4.253, 11.206, -9.119], [-4.479, 4.53, -7.91], [-4.484, 8.836, -7.84], [0.018, 0.233, -7.771], [-0.019, 4.416, -7.853], [0.008, 8.887, -7.815], [-6.702, 4.468, -6.376], [2.234, 4.468, -6.376], [2.234, 8.936, -6.376], [-2.234, 4.468, -6.376], [-2.234, 8.936, -6.376], [-2.234, 11.169, -4.653], [-6.702, 6.702, -4.653], [2.234, 6.702, -4.653], [-2.234, 2.234, -4.653], [-2.234, 6.702, -4.653], [0.0, 11.169, -2.929], [-4.468, 6.702, -2.929], [-4.468, 11.169, -2.929], [0.0, 2.234, -2.929], [0.0, 6.702, -2.929], [-4.468, 4.468, -1.464], [-4.468, 8.936, -1.464], [0.0, 0.0, -1.464], [0.0, 4.468, -1.464], [0.0, 8.936, -1.464], [-6.702, 4.468, 0.0], [2.234, 4.468, 0.0], [2.234, 8.936, 0.0], [-2.234, 4.468, 0.0], [-2.234, 8.936, 0.0], [-2.234, 11.169, 1.724], [-6.702, 6.702, 1.724], [2.234, 6.702, 1.724], [-2.234, 2.234, 1.724], [-2.234, 6.702, 1.724], [0.0, 11.169, 3.447], [-4.468, 6.702, 3.447], [-4.468, 11.169, 3.447], [0.0, 2.234, 3.447], [0.0, 6.702, 3.447], [-4.468, 4.468, 4.912], [-4.468, 8.936, 4.912], [0.0, 0.0, 4.912], [0.0, 4.468, 4.912], [0.0, 8.936, 4.912], [-6.702, 4.468, 6.376], [2.234, 4.468, 6.376], [2.234, 8.936, 6.376], [-2.234, 4.468, 6.376], [-2.234, 8.936, 6.376], [-2.062, 11.168, 8.161], [-6.951, 6.718, 8.082], [2.153, 6.694, 8.137], [-2.19, 2.247, 8.134], [-2.137, 6.697, 8.007], [-4.496, 6.445, 9.582], [-0.068, 7.046, 9.782], [0.121, 10.915, 9.881], [-0.042, 2.276, 9.995], [-4.398, 11.04, 9.973], [-0.377, 4.714, 10.786], [-4.501, 8.643, 10.873], [-4.205, 4.259, 11.04], [-3.983, 12.163, 12.43], [-2.278, 4.763, 12.802], [1.117, 5.844, 12.979], [-5.961, 3.745, 12.966], [2.675, 7.828, 13.157], [-1.707, 8.813, 13.355], [-5.043, 7.845, 13.407], [0.49, 2.111, 13.752], [1.604, 9.945, 13.92], [-2.852, 6.607, 15.166], [0.48, 7.7, 15.222], [-1.74, 3.145, 15.239], [-0.606, 10.93, 15.216], [-6.232, 5.516, 15.283], [3.874, 8.912, 15.342], [1.7, 4.246, 15.332], [-3.888, 9.767, 15.325], [2.812, 6.574, 15.699], [-3.984, 4.319, 15.817], [-0.584, 5.386, 15.979], [-2.867, 12.15, 15.97], [1.633, 9.884, 16.269], [-1.696, 8.74, 16.264], [-5.047, 7.628, 16.324], [1.148, 6.036, 17.437], [-2.339, 4.887, 17.456], [-0.954, 1.614, 17.417], [-5.593, 3.735, 17.471], [-6.967, 7.018, 17.433], [-4.557, 11.512, 17.486], [-0.043, 9.331, 17.79], [-3.375, 8.205, 17.808], [-3.356, 2.646, 18.424], [2.239, 8.247, 18.422], [-0.065, 3.837, 18.44], [-7.848, 4.785, 18.443], [-5.665, 9.295, 18.452], [-1.127, 7.052, 18.452], [-2.289, 10.481, 18.45], [-4.562, 5.958, 18.449], [-2.832, 12.115, 20.593], [-1.712, 8.771, 20.581], [1.652, 9.899, 20.582], [2.755, 6.537, 20.584], [-5.086, 7.648, 20.586], [-3.953, 4.306, 20.582], [-0.601, 5.43, 20.594], [0.515, 2.076, 20.57], [-0.591, 11.015, 20.58], [0.536, 7.663, 20.586], [3.874, 8.778, 20.583], [-3.962, 9.891, 20.589], [-2.839, 6.529, 20.59], [-1.709, 3.197, 20.577], [1.625, 4.308, 20.587], [-6.199, 5.415, 20.588], [-5.624, 3.745, 22.745], [-0.038, 9.331, 22.723], [-1.156, 1.518, 22.732], [-4.511, 11.565, 22.744], [-3.39, 8.213, 22.728], [-2.28, 4.866, 22.744], [1.081, 5.988, 22.74], [-6.748, 7.098, 22.737], [-2.272, 10.446, 23.57], [-1.159, 7.102, 23.565], [2.195, 8.222, 23.564], [-5.623, 9.331, 23.566], [-4.511, 5.984, 23.569], [-3.392, 2.627, 23.571], [-0.043, 3.752, 23.566], [-7.859, 4.865, 23.565], [-0.598, 11.004, 25.129], [0.519, 7.661, 25.115], [3.872, 8.777, 25.122], [-3.945, 9.89, 25.124], [-2.835, 6.544, 25.123], [-1.718, 3.192, 25.126], [1.634, 4.313, 25.119], [-6.185, 5.423, 25.124], [-1.708, 8.771, 25.956], [-0.603, 5.432, 25.93], [2.755, 6.547, 25.927], [-5.071, 7.659, 25.936], [-3.955, 4.306, 25.948], [1.634, 9.887, 25.954], [0.519, 2.077, 25.936], [-2.828, 12.126, 25.953]]}}, {"contact_face": "(110)", "contact_strains_percent": [-3.0, -6.0], "area_angstrom2": 99.8, "formula": "Cd20Hf31Si48Te48Zn19", "electron_barrier_eV": 0.52, "hole_barrier_eV": 0.96, "interface_energy_J_per_m2": 0.71, "rough_electron_barriers_at_the_semiconductors_upper_and_lower_faces_from_the_field_in_its_middle_eV": [0.79, 0.24], "k_mesh": [4, 4, 1], "largest_force_eV_per_angstrom": 0.116, "relaxation_settled": true, "thickest_mixed_layer_angstrom": 0.0, "contact_atoms": 79, "contact_atoms_over_3.6_angstrom_from_the_semiconductors": 57, "structure_from_the_learned_potential": {"lattice_angstrom": [[4.468, 8.936, 0.0], [-8.936, 4.468, 0.0], [0.092, -3.238, 41.025]], "species": ["Si", "Si", "Si", "Si", "Si", "Si", "Si", "Si", "Si", "Si", "Si", "Si", "Si", "Si", "Si", "Si", "Hf", "Hf", "Hf", "Hf", "Hf", "Hf", "Hf", "Te", "Te", "Te", "Te", "Te", "Te", "Te", "Cd", "Cd", "Cd", "Cd", "Cd", "Te", "Te", "Te", "Te", "Te", "Zn", "Zn", "Zn", "Zn", "Zn", "Te", "Te", "Te", "Te", "Te", "Cd", "Cd", "Cd", "Cd", "Cd", "Te", "Te", "Te", "Te", "Te", "Zn", "Zn", "Zn", "Zn", "Zn", "Te", "Te", "Te", "Te", "Te", "Cd", "Cd", "Cd", "Cd", "Cd", "Te", "Te", "Te", "Te", "Te", "Zn", "Zn", "Zn", "Zn", "Zn", "Te", "Te", "Te", "Te", "Te", "Cd", "Cd", "Cd", "Cd", "Cd", "Te", "Te", "Te", "Te", "Te", "Zn", "Zn", "Zn", "Zn", "Te", "Te", "Te", "Te", "Te", "Te", "Hf", "Hf", "Hf", "Hf", "Hf", "Hf", "Hf", "Hf", "Si", "Si", "Si", "Si", "Si", "Si", "Si", "Si", "Si", "Si", "Si", "Si", "Si", "Si", "Si", "Si", "Hf", "Hf", "Hf", "Hf", "Hf", "Hf", "Hf", "Hf", "Si", "Si", "Si", "Si", "Si", "Si", "Si", "Si", "Si", "Si", "Si", "Si", "Si", "Si", "Si", "Si", "Hf", "Hf", "Hf", "Hf", "Hf", "Hf", "Hf", "Hf"], "cartesian_positions_angstrom": [[-2.436, 3.616, -17.768], [-1.315, 11.436, -17.753], [0.909, 4.735, -17.705], [-4.623, 10.307, -17.659], [-2.226, 8.454, -17.033], [1.185, 9.561, -17.01], [0.043, 1.771, -16.978], [-5.428, 7.245, -16.95], [3.337, 8.691, -16.614], [-6.719, 5.303, -16.573], [-0.126, 7.57, -16.545], [-3.175, 6.356, -16.352], [-4.259, 3.451, -16.133], [-0.953, 4.682, -16.065], [2.489, 5.706, -16.078], [-3.087, 11.351, -16.027], [-0.847, 10.021, -15.446], [1.42, 3.366, -15.396], [-1.993, 2.297, -15.344], [-4.14, 8.864, -15.269], [1.7, 7.94, -14.731], [-8.382, 4.64, -14.656], [-5.008, 5.514, -14.62], [0.366, 5.601, -13.791], [-4.89, 11.108, -13.599], [-2.802, 4.449, -13.024], [-5.753, 7.784, -13.098], [-1.888, 8.836, -13.048], [2.802, 9.782, -12.826], [-6.575, 4.29, -12.475], [2.201, 6.753, -11.309], [-2.159, 6.582, -11.246], [-2.271, 10.814, -11.038], [-2.457, 2.731, -10.81], [-6.69, 6.4, -10.639], [0.042, 6.702, -9.447], [-4.545, 11.143, -9.376], [-4.294, 6.704, -9.283], [-0.102, 2.308, -9.248], [-0.139, 11.125, -9.195], [-4.47, 4.479, -7.798], [-4.471, 8.959, -7.83], [-0.013, -0.029, -7.845], [0.018, 4.539, -7.815], [0.01, 8.864, -7.815], [-6.702, 4.468, -6.376], [2.234, 4.468, -6.376], [2.234, 8.936, -6.376], [-2.234, 4.468, -6.376], [-2.234, 8.936, -6.376], [-2.234, 11.169, -4.653], [-6.702, 6.702, -4.653], [2.234, 6.702, -4.653], [-2.234, 2.234, -4.653], [-2.234, 6.702, -4.653], [0.0, 11.169, -2.929], [-4.468, 6.702, -2.929], [-4.468, 11.169, -2.929], [0.0, 2.234, -2.929], [0.0, 6.702, -2.929], [-4.468, 4.468, -1.464], [-4.468, 8.936, -1.464], [0.0, 0.0, -1.464], [0.0, 4.468, -1.464], [0.0, 8.936, -1.464], [-6.702, 4.468, 0.0], [2.234, 4.468, 0.0], [2.234, 8.936, 0.0], [-2.234, 4.468, 0.0], [-2.234, 8.936, 0.0], [-2.234, 11.169, 1.724], [-6.702, 6.702, 1.724], [2.234, 6.702, 1.724], [-2.234, 2.234, 1.724], [-2.234, 6.702, 1.724], [0.0, 11.169, 3.447], [-4.468, 6.702, 3.447], [-4.468, 11.169, 3.447], [0.0, 2.234, 3.447], [0.0, 6.702, 3.447], [-4.468, 4.468, 4.912], [-4.468, 8.936, 4.912], [0.0, 0.0, 4.912], [0.0, 4.468, 4.912], [0.0, 8.936, 4.912], [-6.702, 4.468, 6.376], [2.234, 4.468, 6.376], [2.234, 8.936, 6.376], [-2.234, 4.468, 6.376], [-2.234, 8.936, 6.376], [-2.425, 11.168, 8.137], [-6.861, 6.706, 8.096], [2.412, 6.701, 8.09], [-2.104, 2.23, 8.085], [-2.113, 6.71, 8.052], [-4.442, 6.605, 9.658], [-0.002, 11.144, 9.713], [-0.026, 2.082, 9.928], [-4.516, 11.259, 10.026], [0.107, 6.769, 9.819], [-4.513, 8.862, 10.939], [-0.078, 4.399, 11.028], [-4.185, 4.414, 11.082], [-0.029, 9.004, 11.273], [-6.658, 7.98, 12.722], [-2.061, 5.108, 12.712], [-2.435, 9.022, 12.759], [2.028, 10.087, 13.015], [-5.834, 4.312, 13.138], [1.212, 6.755, 13.523], [0.067, 4.302, 14.591], [-3.365, 3.325, 14.619], [-5.469, 9.856, 14.643], [-2.112, 11.051, 14.73], [-6.29, 6.58, 15.263], [0.445, 8.946, 15.311], [-2.905, 7.756, 15.369], [-0.734, 1.088, 15.382], [2.764, 7.634, 16.002], [-0.666, 6.504, 16.013], [-7.428, 4.255, 16.067], [-3.992, 5.444, 16.122], [-1.559, 3.592, 16.531], [1.817, 4.698, 16.531], [-3.77, 10.278, 16.575], [-4.872, 2.491, 16.603], [-4.967, 8.238, 16.925], [0.626, 2.695, 16.927], [-1.599, 9.396, 16.958], [-2.728, 1.578, 16.982], [0.89, 7.504, 17.618], [-5.845, 5.256, 17.684], [4.22, 8.624, 17.721], [-2.443, 6.395, 17.719], [-3.521, 3.965, 18.347], [-2.412, 11.764, 18.329], [-0.158, 5.072, 18.299], [-5.761, 10.652, 18.301], [0.129, 9.757, 18.991], [-3.23, 8.654, 18.984], [-0.989, 1.958, 18.992], [-6.582, 7.535, 18.972], [2.424, 8.463, 19.634], [-0.928, 7.347, 19.635], [-7.63, 5.119, 19.655], [-4.298, 6.242, 19.643], [1.549, 5.501, 20.296], [-1.791, 4.388, 20.296], [-4.037, 11.073, 20.309], [-5.17, 3.266, 20.307], [-5.237, 9.065, 20.702], [0.365, 3.496, 20.702], [-1.877, 10.189, 20.708], [-3.005, 2.39, 20.696], [-6.108, 6.128, 21.37], [-0.521, 0.534, 21.355], [-2.755, 7.247, 21.342], [0.603, 8.36, 21.361], [-3.815, 4.82, 21.983], [-7.16, 3.705, 22.028], [-0.459, 5.935, 21.996], [2.898, 7.049, 21.994], [-0.153, 10.654, 22.696], [-3.521, 9.51, 22.692], [-1.286, 2.821, 22.678], [-6.874, 8.396, 22.72]]}, "structure_relaxed_in_r2scan": {"lattice_angstrom": [[4.468, 8.936, 0.0], [-8.936, 4.468, 0.0], [0.09, -3.22, 41.022]], "species": ["Si", "Si", "Si", "Si", "Si", "Si", "Si", "Si", "Si", "Si", "Si", "Si", "Si", "Si", "Si", "Si", "Hf", "Hf", "Hf", "Hf", "Hf", "Hf", "Hf", "Te", "Te", "Te", "Te", "Te", "Te", "Te", "Cd", "Cd", "Cd", "Cd", "Cd", "Te", "Te", "Te", "Te", "Te", "Zn", "Zn", "Zn", "Zn", "Zn", "Te", "Te", "Te", "Te", "Te", "Cd", "Cd", "Cd", "Cd", "Cd", "Te", "Te", "Te", "Te", "Te", "Zn", "Zn", "Zn", "Zn", "Zn", "Te", "Te", "Te", "Te", "Te", "Cd", "Cd", "Cd", "Cd", "Cd", "Te", "Te", "Te", "Te", "Te", "Zn", "Zn", "Zn", "Zn", "Zn", "Te", "Te", "Te", "Te", "Te", "Cd", "Cd", "Cd", "Cd", "Cd", "Te", "Te", "Te", "Te", "Te", "Zn", "Zn", "Zn", "Zn", "Te", "Te", "Te", "Te", "Te", "Te", "Hf", "Hf", "Hf", "Hf", "Hf", "Hf", "Hf", "Hf", "Si", "Si", "Si", "Si", "Si", "Si", "Si", "Si", "Si", "Si", "Si", "Si", "Si", "Si", "Si", "Si", "Hf", "Hf", "Hf", "Hf", "Hf", "Hf", "Hf", "Hf", "Si", "Si", "Si", "Si", "Si", "Si", "Si", "Si", "Si", "Si", "Si", "Si", "Si", "Si", "Si", "Si", "Hf", "Hf", "Hf", "Hf", "Hf", "Hf", "Hf", "Hf"], "cartesian_positions_angstrom": [[-2.433, 3.597, -17.801], [-1.319, 11.43, -17.781], [0.919, 4.731, -17.724], [-4.627, 10.301, -17.71], [-2.219, 8.383, -17.036], [1.18, 9.542, -17.03], [0.062, 1.766, -17.007], [-5.412, 7.217, -16.959], [3.328, 8.678, -16.634], [-6.717, 5.274, -16.598], [-0.094, 7.563, -16.577], [-3.159, 6.28, -16.318], [-4.247, 3.446, -16.136], [-0.978, 4.649, -16.055], [2.512, 5.697, -16.106], [-3.102, 11.333, -16.047], [-0.868, 10.023, -15.486], [1.424, 3.362, -15.411], [-1.977, 2.269, -15.401], [-4.139, 8.872, -15.298], [1.715, 7.886, -14.736], [-8.372, 4.618, -14.699], [-5.051, 5.5, -14.623], [0.27, 5.599, -13.845], [-4.861, 11.103, -13.539], [-2.838, 4.448, -12.956], [-5.727, 7.811, -13.122], [-1.831, 8.856, -13.054], [2.799, 9.792, -12.859], [-6.596, 4.32, -12.449], [2.241, 6.901, -11.328], [-2.184, 6.586, -11.259], [-2.288, 10.824, -11.065], [-2.488, 2.712, -10.801], [-6.69, 6.437, -10.659], [0.046, 6.711, -9.47], [-4.531, 11.154, -9.348], [-4.306, 6.723, -9.268], [-0.11, 2.311, -9.259], [-0.166, 11.123, -9.173], [-4.47, 4.49, -7.807], [-4.474, 8.975, -7.828], [-0.006, -0.024, -7.852], [0.02, 4.544, -7.836], [0.01, 8.856, -7.828], [-6.702, 4.468, -6.376], [2.234, 4.468, -6.376], [2.234, 8.936, -6.376], [-2.234, 4.468, -6.376], [-2.234, 8.936, -6.376], [-2.234, 11.169, -4.653], [-6.702, 6.702, -4.653], [2.234, 6.702, -4.653], [-2.234, 2.234, -4.653], [-2.234, 6.702, -4.653], [0.0, 11.169, -2.929], [-4.468, 6.702, -2.929], [-4.468, 11.169, -2.929], [0.0, 2.234, -2.929], [0.0, 6.702, -2.929], [-4.468, 4.468, -1.464], [-4.468, 8.936, -1.464], [0.0, 0.0, -1.464], [0.0, 4.468, -1.464], [0.0, 8.936, -1.464], [-6.702, 4.468, 0.0], [2.234, 4.468, 0.0], [2.234, 8.936, 0.0], [-2.234, 4.468, 0.0], [-2.234, 8.936, 0.0], [-2.234, 11.169, 1.724], [-6.702, 6.702, 1.724], [2.234, 6.702, 1.724], [-2.234, 2.234, 1.724], [-2.234, 6.702, 1.724], [0.0, 11.169, 3.447], [-4.468, 6.702, 3.447], [-4.468, 11.169, 3.447], [0.0, 2.234, 3.447], [0.0, 6.702, 3.447], [-4.468, 4.468, 4.912], [-4.468, 8.936, 4.912], [0.0, 0.0, 4.912], [0.0, 4.468, 4.912], [0.0, 8.936, 4.912], [-6.702, 4.468, 6.376], [2.234, 4.468, 6.376], [2.234, 8.936, 6.376], [-2.234, 4.468, 6.376], [-2.234, 8.936, 6.376], [-2.413, 11.164, 8.142], [-6.846, 6.711, 8.105], [2.413, 6.7, 8.105], [-2.093, 2.232, 8.097], [-2.11, 6.709, 8.074], [-4.435, 6.622, 9.668], [0.01, 11.132, 9.708], [-0.011, 2.087, 9.92], [-4.496, 11.261, 10.012], [0.114, 6.767, 9.826], [-4.523, 8.878, 10.988], [-0.082, 4.396, 11.061], [-4.228, 4.403, 11.098], [-0.033, 9.015, 11.294], [-6.637, 7.982, 12.713], [-2.081, 5.086, 12.691], [-2.41, 9.016, 12.789], [2.084, 10.091, 13.046], [-5.9, 4.331, 13.102], [1.257, 6.739, 13.495], [0.059, 4.31, 14.582], [-3.44, 3.312, 14.616], [-5.481, 9.805, 14.677], [-2.094, 11.065, 14.748], [-6.292, 6.545, 15.26], [0.434, 8.928, 15.271], [-2.9, 7.752, 15.393], [-0.728, 1.077, 15.41], [2.757, 7.609, 15.988], [-0.662, 6.496, 15.996], [-7.427, 4.242, 16.087], [-3.979, 5.443, 16.132], [-1.575, 3.613, 16.519], [1.806, 4.7, 16.56], [-3.772, 10.263, 16.584], [-4.902, 2.539, 16.628], [-4.97, 8.219, 16.944], [0.619, 2.693, 16.935], [-1.589, 9.391, 16.969], [-2.755, 1.604, 16.96], [0.89, 7.509, 17.64], [-5.841, 5.251, 17.712], [4.196, 8.611, 17.736], [-2.436, 6.399, 17.731], [-3.517, 3.964, 18.36], [-2.426, 11.765, 18.354], [-0.164, 5.071, 18.31], [-5.765, 10.648, 18.309], [0.125, 9.765, 19.008], [-3.23, 8.644, 19.004], [-0.992, 1.952, 19.002], [-6.586, 7.535, 19.012], [2.419, 8.463, 19.6], [-0.929, 7.353, 19.606], [-7.63, 5.121, 19.628], [-4.301, 6.233, 19.625], [1.544, 5.505, 20.29], [-1.799, 4.398, 20.299], [-4.047, 11.081, 20.311], [-5.17, 3.279, 20.303], [-5.237, 9.065, 20.697], [0.353, 3.501, 20.694], [-1.88, 10.197, 20.696], [-3.001, 2.391, 20.695], [-6.11, 6.119, 21.38], [-0.526, 0.54, 21.375], [-2.76, 7.254, 21.357], [0.595, 8.368, 21.365], [-3.815, 4.83, 21.961], [-7.161, 3.715, 21.999], [-0.47, 5.949, 21.963], [2.887, 7.055, 21.965], [-0.151, 10.659, 22.675], [-3.527, 9.524, 22.666], [-1.292, 2.817, 22.671], [-6.874, 8.396, 22.686]]}}], "notes_on_the_results": {"notes": ["in cells 1 and 2 the two interfaces together are rich in the semiconductor's anions, as the search could choose among a face's endings and add atoms; a real contact with fewer to draw on could have another barrier", "the search could add or remove atoms at the chemical potentials given, as if from a reservoir, and the interface energy includes what that gained; had the two crystals been their only source, with pure elements left over or the alloy's proportions shifted, the same cells would give 1.50 J/m², or less if those elements reacted in turn", "along (001) this ordered alloy is a stack of pure planes, and the search tried only three of each face's four endings, so which parent compound's layer meets the contact, and a surplus of up to a plane, may come from that limit or from only a slight preference"]}, "run_times": ["structure search with the learned potential PET-MAD, 2 runs (166 to 191 atoms): 1,173 to 1,435 s each on 16 vCPUs (AMD EPYC).", "r²SCAN relaxation in our DFT code (191 atoms): 340 s on 60 vCPUs (Intel Xeon).", "r²SCAN single point in our DFT code (191 atoms): 1,093 s on 60 vCPUs (AMD EPYC).", "r²SCAN relaxation in our DFT code (166 atoms): 341 s on 16 vCPUs (AMD EPYC).", "r²SCAN single point in our DFT code (166 atoms): 309 s on 60 vCPUs (AMD EPYC)."]}